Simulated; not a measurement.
{"formula": "CsLiTlBr3", "space_group": "P2_1/m", "property": "refractive index and optical absorption", "method": {"name": "r²SCAN+rVV10 by independent particles, moved to HSE06's gap, without excitons, local fields, phonons or spin–orbit coupling", "program": "dft", "known_error": "In our tests on 54 crystals with direct gaps over 1.2 eV, it missed the refractive index measured below the gap by 3% on average, while Abbe numbers were about a quarter too high, and absorption near the edge was often only half the measured."}, "notes": ["If p, d or f levels of Tl form a band edge, spin–orbit coupling mixes them, which can brighten a weak or forbidden transition, though not one that parity forbids, and can shrink the spread between polarisations.", "The onsets share the error of HSE06's gap. In our tests on ten halides of Tl or Pb, HSE06 without spin–orbit coupling missed the measured gap by 0.3 eV on average, either way.", "In our tests on five halides of Tl or Pb, HSE06's gap with the coupling was 0.4 to 1.0 eV narrower than the measured one.", "Coordinates of k are in the reciprocal axes of the conventional cell.", "The remaining notes are on the crystal's structure and ground state.", "Without spin–orbit coupling, the gap in r²SCAN+rVV10 of a halide of Tl or Pb is typically about 10% too narrow.", "With spin–orbit coupling a gap in r²SCAN+rVV10 is usually too narrow, so it needn't be nearer the real one than the gap without."], "caution": "Some of these results are doubtful; see the notes after them.", "structure": {"cell": {"a": 10.081, "b": 4.481, "c": 10.356, "beta": 100.14}, "sites": [["Cs", "2e", 0.2078, 0.25, 0.166], ["Li", "2e", 0.6008, 0.25, 0.0886], ["Tl", "2e", 0.1644, 0.25, 0.6417], ["Br", "2e", 0.4964, 0.25, 0.8447], ["Br", "2e", 0.8477, 0.25, 0.1155], ["Br", "2e", 0.8504, 0.25, 0.5861]], "relaxed_in": "r²SCAN+rVV10", "starting_structure": "a calculated one from the Alexandria database"}, "values": {"refractive_index_at_long_wavelengths": 1.77, "electronic_permittivity": 3.13, "refractive_index_at_589_nm": 1.82, "refractive_index_at_589_nm_by_polarisation": {"at 7° from a": 1.79, "along b": 1.82, "nearly perpendicular to the ab plane": 1.84}, "birefringence_at_long_wavelengths": 0.036, "birefringence_at_589_nm": 0.042, "abbe_number": 24, "onset_of_direct_absorption_at_1_per_μm_eV": 4.65, "onset_above_band_gap_eV": 0.24, "onset_of_direct_absorption_at_10_per_μm_eV": 4.98, "direct_absorption_at_589_nm_per_μm": 0, "efficiency_of_an_ideal_solar_cell_0.5_μm_thick_by_direct_absorption_percent": 0.0}, "ground_state": {"method": "r²SCAN+rVV10", "program": "dft", "energy_above_hull_meV_per_atom": 48, "magnetic_order": "none"}, "notes_on_the_results": {"notes": ["Every transition is moved up by 0.50 eV, which makes the least direct gap 4.44 eV, as in HSE06. The band gap in HSE06 is 4.41 eV, and without phonons nothing is absorbed between the two.", "The transition across r²SCAN+rVV10's least direct gap, at the zone-boundary point k = (0.5, 0, −0.5), is forbidden or nearly so: its Kane energy 2|p|²/m is under 0.01 eV. The first transition at that point whose mean Kane energy is 1 eV or more lies 0.60 eV higher.", "Some polarisation reaches 1 per μm at 4.61 eV, and at 4.82 eV all of them do, a spread of 0.22 eV. The first polarisation lies at 26° from c and the last at 43° from a, 83° apart.", "Up to 11 eV, the mean ε₂, smoothed by 0.1 eV, has peaks of 5.3 at 6.0 eV, 5.0 at 6.7 eV, 3.3 at 7.4 eV and 3.2 at 8.9 eV.", "Spin–orbit coupling, which is left out, narrows the least direct gap by 0.23 eV, and may move the onsets by as much."]}, "run_times": {"this_property": ["HSE06 single point with band energies (12 atoms, 12 k-points, bands at 6 k-points): 13 s on 16 vCPUs (Intel Xeon).", "r²SCAN+rVV10 single point with independent-particle optics (12 atoms, 40 k-points, 20-point k-mesh for the optics, 124 bands, k·p interpolation between the k-points): 2.1 min on 4 vCPUs (Intel Xeon).", "r²SCAN+rVV10 single point with independent-particle optics (12 atoms, 40 k-points, 1 k-point for the optics, 36 empty bands): 94 s on 4 vCPUs (Intel Xeon).", "Together these used 18 vCPU-minutes."]}}